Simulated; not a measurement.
{"formula": "TiCoNiSn", "space_group": "F-43m", "property": "altermagnetism and spin splitting", "method": {"name": "r²SCAN", "program": "dft", "known_error": "Its classing of a given order agreed with a second analysis for all 137 antiferromagnets in our tests, so it is as sure as the calculated order and structure."}, "notes": ["In the calculated order, spins are opposed in half of the Co–Co pairs at 4.30 Å and in all at 6.08 Å. The real crystal's pattern can be another.", "The values leave out spin–orbit coupling.", "The remaining notes are on the crystal's structure and ground state.", "r²SCAN puts the magnetic metals Cr, Fe and Co too low in energy beside many of their compounds, so one that has been made can seem unstable, most of all where that element is among its competing phases.", "r²SCAN can give a metal moments that are too large, or that the real one lacks, and can choose the wrong order."], "caution": "The crystal's structure or ground state is in some doubt; see the notes after the results.", "structure": {"cell": {"a": 6.081}, "sites": [["Ti", "4a", 0, 0, 0], ["Co", "4c", 0.25, 0.25, 0.25], ["Ni", "4d", 0.75, 0.75, 0.75], ["Sn", "4b", 0.5, 0.5, 0.5]], "relaxed_in": "r²SCAN", "starting_structure": "a calculated one from the Materials Project"}, "values": {"is_altermagnet": false, "largest_spin_moment_within_a_sphere_μB": 1.45}, "ground_state": {"method": "r²SCAN", "program": "dft", "energy_above_hull_meV_per_atom": 82, "magnetic_order": "antiferromagnetic"}, "notes_on_the_results": {"notes": ["It isn't an altermagnet, since a translation takes one spin's atoms to the other's, which makes the two spins' bands the same at every k-point. None of the orders that were searched is one.", "The remaining notes are on the crystal's structure and ground state.", "In its magnetic order, a distortion shifts atoms by up to 0.02 Å, which is averaged out in the structure that is given."]}}